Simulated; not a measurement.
{"formula": "Ba3AgAl", "space_group": "P2_1/m", "property": "magnetic ground state among collinear orders", "method": {"name": "r²SCAN", "program": "dft", "known_error": "On metals with no moment on V to Ni or in an f shell in our tests, it told rightly whether a magnet has a net moment or is an antiferromagnet in 4 of 7, gave moments to 7 of 18 that have no magnetic order, and made weak magnets' moments several times too large. Its competing phases and elements may have used any of our builds. Put on one zero, their energies agreed within 0.13 meV per atom in nine of ten, but about one magnetic run in fifty ended in another state."}, "notes": ["The moments are spins alone, and a site's is that within a sphere whose radius is about 0.4 of its atom's shortest bond.", "A label such as Ba1 counts that element's sites, in the structure's order."], "caution": "Some of these results are doubtful; see the notes after them.", "values": {"magnetic_order": "antiferromagnetic", "kind_of_order_is_decided_in_this_method": true, "net_moment_μB_per_formula_unit": 0.0, "site_moments_μB": {"Ba1": [0.07, -0.07], "Ba2": [0.06, -0.06], "Ba3": [0.07, -0.07], "Ag": [0.04, -0.04], "Al": [0.04, -0.04]}, "list_of_orders": [{"order": "an opposed order", "energy_meV_per_magnetic_atom": -8.4}, {"order": "spins opposed in none of the Ag–Ba3 pairs at 3.55 Å and all of the Ba1–Ba1 pairs at 4.95 Å", "energy_meV_per_magnetic_atom": -4.9}, {"order": "spins opposed in all of the Ag–Ba2 pairs at 3.48 Å, none of the Ag–Ba3 pairs at 3.55 Å, none of the Ba2–Ba2 pairs at 4.21 Å and all of the Ba1–Ba1 pairs at 4.95 Å", "energy_meV_per_magnetic_atom": -2.5}, {"order": "parallel spins", "energy_meV_per_magnetic_atom": 0}]}, "structure": {"cell": {"a": 9.627, "b": 4.652, "c": 9.998, "beta": 110.08}, "sites": [["Ba", "2e", 0.1057, 0.25, 0.2316], ["Ba", "2e", 0.3089, 0.25, 0.9264], ["Ba", "2e", 0.6459, 0.25, 0.4122], ["Ag", "2e", 0.6218, 0.25, 0.7942], ["Al", "2e", 0.0462, 0.25, 0.5636]], "relaxed_in": "r²SCAN", "starting_structure": "a calculated one from the Alexandria database"}, "ground_state": {"method": "r²SCAN", "program": "dft", "energy_above_hull_meV_per_atom": null}, "notes_on_the_results": {"notes": ["By their coarse meshes of k-points, the list's energies can be several meV off.", "Spins are parallel out to 5.87 Å, and opposed in all of the Ag–Ag pairs at 6.00 Å and in all at 7.40 Å. Each spin is spread over several atoms or lies between them. The spin density's absolute value adds up to 1.40 μB per formula unit, and the moments within atomic spheres, without their signs, to 0.28. The state that counts as parallel spins has a net moment of 0.81 μB per formula unit, though part of that state's own spin density is opposed, so that its absolute value adds up to 1.37. DFT often gives a metal weak moments that the real one lacks, so this one's may not be real.", "This is the lowest state found from 20 collinear starts. The list's distances and energies, per Ag, are from rougher runs with fewer k-points, on the structure relaxed from parallel spins. The order that ends lowest has all of Ag–Ba2 at 3.48 Å, all of Ag–Ba3 at 3.55 Å, none of Ba2–Ba2 at 4.21 Å and all of Ba1–Ba1 at 4.95 Å opposed. With the two compared states relaxed and with the full k-points, this state lies 32 meV per Ag below parallel spins. Most of the moment lies outside the spheres of the atoms that count as magnetic, so these energies aren't couplings between those atoms' spins. The list leaves out the starts that lost their opposed spins, or that were compared only on other k-points, and some higher states. The order that is lowest in the list has no final run with opposed spins to set against this one, so the pattern of the opposed spins is in doubt. On the structure relaxed from parallel spins, this order lies 29 meV per Ag below them with the full k-points, and 28 below them with a finer mesh.", "This order ends lower than any in the list, after a relaxation that shifts atoms by up to 0.05 Å."]}}